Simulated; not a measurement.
{"material": "amorphous Hf₆₅Zr₃₅ oxide", "nominal_atomic_percent": {"Hf": 21.67, "O": 66.67, "Zr": 11.67}, "how_its_cells_were_made": "The learned potential PET-MAD-S 1.6 cooled 6 melts of about 102 atoms (starting temperature 4300 to 4500 K) at 96 to 290 K/ps, with its pressure corrected to DFT's, to 45% of their starting temperature, and then to 300 K in a few ps. VASP, in r²SCAN+rVV10 without spin, then relaxed each glass's atoms and volume at 0 K. Springs kept the hot anions from pairing. So fast a quench leaves more disorder than a real glass has, and the composition may really crystallise or unmix.", "cell": "Number 2 of 6. One cell's values scatter about the glass's.", "atoms_in_the_cell": {"Hf": 22, "O": 68, "Zr": 12}, "structure": {"method": "A learned potential's quench, last relaxed in r²SCAN+rVV10 by our DFT code.", "cubic_cell_side_angstrom": 10.834, "positions_angstrom": {"Hf": [[1.76, 1.71, 4.99], [1.18, 9.6, 3.67], [9.81, 8.77, 8.85], [7.51, 3.92, 9.81], [2.09, 2.38, 0.97], [9.82, 1.6, 3.06], [10.36, 4.07, 5.99], [1.37, 1.42, 8.38], [4.27, 6.52, 6.55], [5.89, 8.41, 1.08], [2.15, 9.31, 7.15], [7.6, 3.65, 3.37], [10.16, 7.45, 5.22], [1.09, 7.62, 1.15], [4.74, 10.06, 3.94], [4.04, 3.47, 9.06], [8.34, 9.54, 2.77], [8.51, 1.13, 8.73], [3.37, 6.46, 3.46], [5.09, 5.04, 1.0], [10.71, 10.8, 0.22], [0.22, 4.8, 2.67]], "O": [[3.48, 1.58, 8.54], [7.54, 1.92, 10.45], [2.55, 2.27, 2.98], [9.51, 10.77, 1.8], [5.79, 10.74, 5.58], [5.19, 1.01, 3.12], [0.9, 3.94, 0.94], [6.47, 9.04, 3.6], [5.74, 7.59, 7.66], [0.44, 3.18, 4.21], [7.81, 1.71, 2.6], [8.28, 3.02, 8.03], [4.77, 6.89, 0.02], [3.43, 4.72, 10.69], [7.77, 7.77, 1.9], [6.59, 0.3, 8.0], [0.76, 2.48, 6.68], [0.82, 9.86, 8.53], [5.49, 2.89, 7.54], [1.27, 9.8, 1.55], [6.09, 3.4, 4.79], [6.92, 5.17, 8.33], [10.83, 5.66, 4.66], [4.27, 9.45, 2.03], [1.2, 6.29, 10.2], [4.48, 7.84, 4.85], [3.88, 5.22, 8.12], [7.08, 5.39, 0.5], [5.99, 3.36, 2.09], [8.74, 5.42, 6.38], [8.56, 10.77, 4.35], [3.74, 2.16, 5.44], [4.06, 1.4, 0.73], [10.22, 6.36, 1.61], [10.15, 8.59, 3.5], [0.32, 0.54, 4.2], [8.64, 3.15, 5.19], [2.57, 8.32, 10.71], [2.22, 8.06, 2.99], [0.36, 1.56, 1.53], [1.8, 0.66, 10.48], [2.83, 10.56, 4.37], [9.43, 3.59, 2.49], [5.56, 3.57, 10.35], [5.27, 6.76, 2.5], [3.17, 5.56, 5.19], [8.1, 8.0, 5.38], [0.14, 4.74, 7.79], [4.95, 9.71, 10.41], [6.89, 10.28, 1.37], [1.84, 5.92, 2.2], [9.03, 6.91, 9.19], [10.44, 1.6, 9.42], [10.12, 7.79, 7.12], [7.92, 8.92, 7.85], [6.15, 5.86, 5.87], [4.13, 9.89, 7.68], [1.11, 8.61, 5.5], [9.16, 0.3, 7.03], [7.04, 8.15, 10.27], [2.89, 7.53, 7.78], [7.74, 5.61, 3.54], [9.29, 4.62, 10.42], [9.05, 10.37, 9.85], [10.41, 8.55, 0.02], [1.89, 3.13, 9.47], [3.97, 4.61, 2.68], [2.15, 0.44, 6.69]], "Zr": [[0.33, 4.54, 9.72], [7.75, 10.19, 6.06], [3.25, 10.22, 0.46], [6.58, 7.03, 4.17], [7.07, 3.93, 6.54], [5.98, 9.25, 8.74], [7.79, 6.83, 7.49], [3.16, 6.58, 9.67], [4.46, 2.85, 3.62], [6.28, 1.36, 1.23], [4.66, 1.01, 7.0], [8.61, 6.68, 0.34]]}}, "density": {"method": "The volume that VASP's r²SCAN+rVV10 gave after the learned potential's quench.", "known_error": "It was 4% from the measured density (root mean square) in 45 oxide glasses and dense films.", "g_per_cm3": 7.98}, "thermal_conductivity": {"method": "Calculated by the harmonic theory of Allen and Feldman, in r²SCAN+rVV10 without spin, by our plane-wave PAW DFT code. That relaxed the cell's atoms again at its volume, to 0.003 eV/Å, and found its force constants by perturbation theory, at 500 eV and Γ. They were interpolated to 4×4×4 wavevectors, with the long-ranged forces of the Born charges. A mode's diffusivity sums its couplings to the others by the heat flux, and we gave that sum's delta function a Gaussian's standard deviation of 1.1 meV, which is four spacings of the lower half of the modes. The modes have Bose–Einstein statistics, and the structure is frozen at every temperature. Anharmonicity, the long free paths of sound waves, any electrons' heat and a film's interfaces are left out.", "known_error": "It usually reads low, and it failed its check on films. For about 55 bulk oxide glasses at room temperature, it gave a median 0.8 of the measured value, and 0.65 to 1.1 for eight in ten. About a quarter of those were measured as diffusivities, which we multiplied by our own heat capacities. For 19 oxide and nitride films the median was 0.8 too, but that range was 0.5 to 1.6, and it predicted the changes between one laboratory's films no better than assuming none. In–Zn and In–Ga–Zn oxides read 0.45 to 0.75, and no oxide of Hf or Zr could be checked. Other temperatures are nearly unchecked, and the cold values can be much lower still, as Si₃N₄'s was at 100 K.", "at_300_k_w_per_m_k": 0.905, "along_x_y_and_z_at_300_k_w_per_m_k": [0.886, 0.885, 0.944], "by_temperature_w_per_m_k": {"100 K": 0.441, "150 K": 0.616, "200 K": 0.745, "250 K": 0.839, "300 K": 0.905, "400 K": 0.988, "500 K": 1.03, "600 K": 1.06}}, "dielectric_response": {"method": "Perturbation theory in r²SCAN+rVV10 by our DFT code, on a shifted 2×2×2 mesh, with the ions' part from the harmonic modes at Γ. One soft mode can dominate that part in a cell.", "known_error": "These weren't themselves checked against measurements. In 356 oxide cells both constants were a median 2% above those of a method in VASP, whose static constant erred by about 25% against measured oxides. That one was 1.6 to 1.8 times too high for five of nine films with much La or Zr, and only 0.4 to 0.6 of the four highest measured constants, those of Nb₂O₅, SrTa₂O₆, LaLuO₃ and a bismuth borate.", "electronic_dielectric_constant": 4.5, "static_dielectric_constant": 22.4, "mean_born_charges_e": {"Hf": 5.07, "O": -2.55, "Zr": 5.15}}, "notes_on_the_results": {"remarks": ["1 of the 6 melts showed Bragg peaks at first, and ended amorphous only when cooled again, faster."]}, "run_times": ["r²SCAN+rVV10 relaxation, perturbation theory with a field and Allen–Feldman sums in our DFT code (102 atoms): 863 s on 16 vCPUs (AMD EPYC)."]}